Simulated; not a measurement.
{"formula": "SrSi2", "space_group": "P4_332", "property": "optical response and colour of a metal", "method": {"name": "r²SCAN", "program": "dft", "known_error": "In our tests on 21 metals, its reflectance near 633 nm missed the measured one by 4 percentage points in the median, but by 19 to 28 in copper, TiN and AuAl₂, and in an earlier test by 38 in VN."}, "notes": ["The spectrum is that of independent particles, without local fields or spin–orbit coupling. The free electrons' damping isn't calculated, but taken as 0.1 eV. The transitions between bands are smeared by 0.1 eV, and their lifetimes, which would smooth peaks and dips, are left out.", "A reflectance is a flat surface's at normal incidence, and the colour is that of its mirror reflection in daylight. They and ε are means over polarisations. The film is free-standing and has that mean ε, and the sunlight is AM1.5G. The sphere is far smaller than the wavelength, and a value for a range is a mean over photon energy. The dip is the lowest clear local minimum from 390 to 750 nm, and its place is only rough."], "caution": "Some of these results are doubtful; see the notes after them.", "structure": {"cell": {"a": 6.544}, "sites": [["Sr", "4a", 0.125, 0.125, 0.125], ["Si", "8c", 0.4218, 0.4218, 0.4218]], "relaxed_in": "r²SCAN", "starting_structure": "a measured one from the Crystallography Open Database"}, "values": {"unscreened_plasma_energy_of_free_electrons_eV": null, "lowest_plasmon_eV": null, "interband_onset_eV": null, "reflectance_percent": {"450 nm": 51, "550 nm": 50, "633 nm": 52, "650 nm": 51}, "permittivity_at_633_nm": {"ε1": 18, "ε2": 23}, "dip_in_reflectance": {"wavelength_nm": 460, "reflectance_percent": 49}, "interband_ε2": {"0.5 eV": 2.6, "0.75 eV": 3.0, "1 eV": 3.7, "1.25 eV": 3.7, "1.5 eV": 13, "2 eV": 24, "3 eV": 23, "5 eV": 9.0}, "colour_CIELAB": {"L*": 77, "a*": 0, "b*": 0, "C*": 0}, "sunlight_absorbed_by_an_opaque_piece_percent": 52, "daylight_through_a_10_nm_film_percent": 18, "absorption_of_a_small_sphere_in_water_um2_per_um3": {"400 to 700 nm": 9.0, "700 to 1350 nm": 1.4}, "mean_interband_ε2_from_800_to_2500_nm": 4.6}, "ground_state": {"method": "r²SCAN", "program": "dft", "energy_above_hull_meV_per_atom": 0, "magnetic_order": "none"}, "notes_on_the_results": {"notes": ["In this method it is a semimetal, whose few free carriers depend on how the Fermi level is smeared. Their plasma energy comes out about 0.9 eV, which is too rough to count as a value, and the plasmon gets none either.", "Up to 8 eV, the mean ε₂ of the transitions between bands has a local peak of 26 at 2.4 eV. It is already over 1 at 0.3 eV, the lowest energy that is looked at, so no onset is given.", "The absorption of a small sphere of it in water has no strong, clear peak between 0.5 and 5 eV, but rises to 60 μm² per μm³ by 5 eV. The sphere's plasmon needs ε₁ near −3.5 and a small ε₂.", "The remaining notes are on the crystal's structure and ground state.", "The ground state's bands, in r²SCAN, touch or overlap only slightly, and that functional can close a real gap."]}, "run_times": {"this_property": ["r²SCAN single point with independent-particle optics (12 atoms, 256 k-points, 99 empty bands): 6.3 min on 4 vCPUs (AMD EPYC)."]}}